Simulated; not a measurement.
{"formula": "SrLaCuSbO6", "space_group": "Pc", "property": "orbital make-up of the electronic states", "method": {"name": "r²SCAN+U (U = 3 eV on Cu), with Löwdin's projections of the states", "program": "our DFT code", "known_error": "In our tests on eleven compounds of Cr to Ni, VASP's U, which acts on other orbitals than our DFT code's, gave the d states 1 to 9 points more of the valence edge, in one made the lowest empty state another band's, and moved the d states' centre up by up to 0.4 eV and the anion's p down by up to 0.6 in the five where those were compared, while another choice of orbitals often changes a share by 10 to 60% of itself."}, "notes": ["Our DFT code projects the states on free atoms' orbitals, made orthogonal by Löwdin's method, and our own script averages over energy, so counts and shares are approximate.", "A shell's centre is the mean energy of the middle 80% of its filled states, over all its element's atoms, and its marks are the means around their 10% and 90% points. Its count includes its share of the bonds, so a formally empty shell has one too.", "What a shell has below the lowest energy that is counted, as in the 2s bands of N, O and F, is left out, so its count can be short.", "Energies are from the valence-band top, and states are counted down to −12 eV, or −17 for Sb 5s. A shell may have gaps between its marks, so its centre is a mean and needn't be a level. Weight in a distant band can pull a mark far out, and the centre too.", "The U lowers the filled states of the shell that it acts on and raises the empty ones, so these figures depend on its size.", "The shares of the highest filled and the lowest empty state are means over any states that are degenerate with them. Those within 0.3 eV can differ, since a flatter band nearby can outweigh that state.", "The rest of the states lies in shells that aren't named, such as most elements' outer s, or in no orbital, as between the atoms. Most metals' empty p shells aren't projected on, so their neighbours' counts and shares take in part of that weight.", "The empty d shell of Sr is projected on for the shares, and not for the counts.", "The d shells of Sr and La are wide enough to take in part of the neighbours' states, so their weight in the filled states can be too high.", "The f shell of La is empty in the free atom, so its count is mixed in from other states, and its weight in the filled states depends much on the projection.", "These states are calculated without spin–orbit coupling, which would split Sb 5p.", "The remaining notes are on the crystal's structure and ground state.", "In our tests on ten oxides and oxychlorides of divalent Cu, the gap in r²SCAN with a U missed measured ones by 0.4 eV on average, and was from 1.0 too narrow to 0.4 too wide.", "r²SCAN+U can choose the wrong magnetic order, or give one to a crystal that really has none."], "caution": "The crystal's structure or ground state is in some doubt; see the notes after the results.", "values": {"filled_shells": {"La 5d": {"electrons_per_atom": 1.2, "centre_eV": -2.61, "lower_mark_eV": -4.9, "upper_mark_eV": -1.1}, "La 4f": {"electrons_per_atom": 0.2, "centre_eV": -1.79, "lower_mark_eV": -4.2, "upper_mark_eV": -0.7}, "Cu 3d": {"electrons_per_atom": 9.2, "centre_eV": -3.28, "lower_mark_eV": -5.0, "upper_mark_eV": -1.0}, "Sb 5s": {"electrons_per_atom": 0.7, "centre_eV": -7.95, "lower_mark_eV": -8.9, "upper_mark_eV": -5.5}, "Sb 5p": {"electrons_per_atom": 1.0, "centre_eV": -4.58, "lower_mark_eV": -5.7, "upper_mark_eV": -2.3}, "O 2p": {"electrons_per_atom": 5.1, "centre_eV": -2.17, "lower_mark_eV": -5.1, "upper_mark_eV": -0.7}}, "shares_within_0.3_eV_of_the_valence_band_top_percent": {"O 2p": 72, "Cu 3d": 23, "La 5d": 1, "the rest": 4}, "shares_within_0.3_eV_of_the_conduction_band_bottom_percent": {"Cu 3d": 66, "O 2p": 24, "Sb 5s": 2, "Sb 5p": 1, "La 5d": 1, "the rest": 6}, "shares_of_the_highest_filled_state_percent": {"O 2p": 69, "Cu 3d": 27, "the rest": 3}, "shares_of_the_lowest_empty_state_percent": {"Cu 3d": 66, "O 2p": 23, "Sb 5s": 2, "Sb 5p": 1, "La 5d": 1, "the rest": 6}}, "structure": {"cell": {"a": 5.497, "b": 5.517, "c": 10.058, "beta": 122.47}, "sites": [["Sr", "2a", 0, 0.2229, 0], ["La", "2a", 0.4663, 0.2826, 0.4955], ["Cu", "2a", 0.2385, 0.2482, 0.7496], ["Sb", "2a", 0.7353, 0.2496, 0.2481], ["O", "2a", 0.0042, 0.4734, 0.7938], ["O", "2a", 0.0658, 0.0365, 0.2917], ["O", "2a", 0.4173, 0.4731, 0.2084], ["O", "2a", 0.4795, 0.0371, 0.7025], ["O", "2a", 0.5774, 0.268, 0.0216], ["O", "2a", 0.8768, 0.2387, 0.4739]], "relaxed_in": "r²SCAN+U (U = 3 eV on Cu)", "starting_structure": "a calculated one from the Materials Project"}, "ground_state": {"method": "r²SCAN+U", "program": "our DFT code", "energy_above_hull_meV_per_atom": 22, "magnetic_order": "antiferromagnetic"}, "notes_on_the_results": {"notes": ["The remaining notes are on the crystal's structure and ground state.", "The electrons with a U may settle in several states, and this is the lowest that a search found in this cell."]}, "run_times": {"this_property": ["Our DFT code, r²SCAN+U single point with density of states, 2 runs (40 atoms, 48 k-points, 7×7×7 k-mesh for the density of states, spin-polarised): 13 to 17 min each on 16 vCPUs (AMD EPYC).", "Of these, the runs added for the analysis of the shells (methods run: r²SCAN+U) used 4.6 vCPU-hours.", "Of these, the runs added for the analysis of the band edges (methods run: r²SCAN+U) used 3.6 vCPU-hours.", "A calculation may also rest on runs that weren't added for it."]}}